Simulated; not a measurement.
{"formula": "CrNi3Pd4", "space_group": "C2/m", "property": "orbital make-up of the electronic states", "method": {"name": "r²SCAN, with Löwdin's projections of the states", "program": "our DFT code", "known_error": "In our tests on 61 crystals, our DFT code and VASP agreed within 0.05 eV on a centre and 1 point on a share nine times in ten, but another choice of orbitals often changes a share by 10 to 60% of itself, and typically moves a centre by 0.1 eV, or by 0.3 for an early metal's d and 0.7 for a metal's p."}, "notes": ["Our DFT code projects the states on free atoms' orbitals, made orthogonal by Löwdin's method, and our own script averages over energy, so counts and shares are approximate.", "A shell's centre is the mean energy of the middle 80% of its filled states, over all its element's atoms, and its marks are the means around their 10% and 90% points. Its count includes its share of the bonds, so a formally empty shell has one too.", "Energies are from the Fermi level, and states are counted down to −12 eV, or −17 for Cr 3d. A shell may have gaps between its marks, so its centre is a mean and needn't be a level. Weight in a distant band can pull a mark far out, and the centre too.", "Densities of states are of both spins, and are converged to about 5%, except beside narrow peaks and in dips. Those at the Fermi level are averaged over about 0.1 eV, so beside a steep edge they take in its tail.", "The rest of the states lies in shells that aren't named, such as most elements' outer s, or in no orbital, as between the atoms. Most metals' empty p shells aren't projected on, so their neighbours' counts and shares take in part of that weight.", "The remaining notes are on the crystal's structure and ground state.", "r²SCAN puts the magnetic metals Cr, Fe and Co too low in energy beside many of their compounds, so one that has been made can seem unstable, most of all where that element is among its competing phases.", "r²SCAN can give a metal moments that are too large, or that the real one lacks, and can choose the wrong order."], "caution": "The crystal's structure or ground state is in some doubt; see the notes after the results.", "structure": {"cell": {"a": 8.215, "b": 3.83, "c": 7.662, "beta": 117.83}, "sites": [["Cr", "2a", 0, 0, 0], ["Ni", "2c", 0, 0, 0.5], ["Ni", "4i", 0.4994, 0, 0.2552], ["Pd", "4i", 0.2503, 0, 0.8734], ["Pd", "4i", 0.2509, 0, 0.3787]], "relaxed_in": "r²SCAN", "starting_structure": "a calculated one from the Alexandria database"}, "values": {"filled_shells": {"Cr 3d": {"electrons_per_atom": 4.9, "centre_eV": -1.89, "lower_mark_eV": -4.6, "upper_mark_eV": -0.3}, "Ni 3d": {"electrons_per_atom": 8.7, "centre_eV": -1.91, "lower_mark_eV": -4.0, "upper_mark_eV": -0.5}, "Pd 4d": {"electrons_per_atom": 9.3, "centre_eV": -3.28, "lower_mark_eV": -5.1, "upper_mark_eV": -1.1}}, "states_at_the_fermi_level_per_eV_per_atom": 1.03, "mean_states_per_eV_per_atom_in_ranges_from_the_fermi_level": {"−1.5 to 0 eV": 1.66, "−0.3 to 0 eV": 1.16, "0 to 0.3 eV": 1.02, "0 to 1.5 eV": 0.57}, "shares_at_the_fermi_level_percent": {"Ni 3d": 47, "Pd 4d": 29, "Cr 3d": 14, "the rest": 10}, "states_at_the_fermi_level_per_eV_per_atom_of_its_element": {"Cr 3d": 1.15, "Ni 3d": 1.29, "Pd 4d": 0.61}}, "ground_state": {"method": "r²SCAN", "program": "our DFT code", "energy_above_hull_meV_per_atom": 85, "magnetic_order": "ferrimagnetic"}, "notes_on_the_results": {"notes": ["Within 1.5 eV of the Fermi level the density of states, per eV and atom and averaged over about 0.1 eV, is highest (2.26) at −1.20 eV. Within 1.5 eV of the Fermi level it is lowest (0.29) at +1.20 eV.", "The remaining notes are on the crystal's structure and ground state.", "In its magnetic order, a distortion shifts atoms by up to 0.03 Å, which is averaged out in the structure that is given."]}, "run_times": {"this_property": ["Our DFT code, r²SCAN single point with density of states (16 atoms, 500 k-points, 2,592-point k-mesh for the density of states, spin-polarised): 24 min on 16 vCPUs (Intel Xeon)."]}}